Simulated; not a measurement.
{"formula": "Pm2O3", "space_group": "C2/m", "property": "electric field gradients and quadrupole couplings", "method": {"name": "r²SCAN", "program": "our DFT code", "known_error": "In our tests on 74 crystals, 83 quadrupole couplings of various elements lay typically 10% from the measured ones, and within 25% four times in five, though small ones can be far off."}, "notes": ["The gradients are for atoms at rest. Vzz is the tensor's principal value of largest size. A coupling is the size of eQVzz/h, for the isotope's tabulated quadrupole moment Q (Stone, IAEA, INDC(NDS)-0833, 2021). A site's number counts its element's sites in the structure's order.", "Any hyperfine field from the 4f moments of Pm is left out.", "The remaining notes are on the crystal's structure and ground state.", "Pm is calculated as trivalent, with its 4f electrons held in the core, so their moment and levels are left out. Its PAW file is pslibrary's, regenerated with an added f projector that was set by agreement with VASP.", "The gap in r²SCAN is usually too narrow, but the 4f levels that are left out, above all Pr's and Tb's, can really lie inside a wide gap, and make the real one narrower still."], "caution": "The crystal's structure or ground state is in some doubt; see the notes after the results.", "structure": {"cell": {"a": 14.33, "b": 3.651, "c": 8.932, "beta": 99.88}, "sites": [["Pm", "4i", 0.1348, 0, 0.4883], ["Pm", "4i", 0.1903, 0, 0.1378], ["Pm", "4i", 0.4662, 0, 0.1883], ["O", "2a", 0, 0, 0], ["O", "4i", 0.0266, 0, 0.6557], ["O", "4i", 0.297, 0, 0.3737], ["O", "4i", 0.3247, 0, 0.0273], ["O", "4i", 0.371, 0, 0.7148]], "relaxed_in": "r²SCAN", "starting_structure": "a calculated one from the Open Quantum Materials Database"}, "values": {"sites": {"Pm1": {"Vzz_1e21_V_per_m2": null}, "Pm2": {"Vzz_1e21_V_per_m2": null}, "Pm3": {"Vzz_1e21_V_per_m2": null}, "O1": {"Vzz_1e21_V_per_m2": -1.61, "asymmetry": 0.35, "Vzz_axis": "at 47° to its shortest bond (to Pm)", "isotope": "17O", "quadrupole_coupling_size_MHz": 0.997, "highest_NQR_line_MHz": 0.292}, "O2": {"Vzz_1e21_V_per_m2": 0.71, "asymmetry": 0.7, "Vzz_axis": "towards a neighbouring Pm", "isotope": "17O", "quadrupole_coupling_size_MHz": 0.439, "highest_NQR_line_MHz": 0.122}, "O3": {"Vzz_1e21_V_per_m2": 2.09, "asymmetry": 0.7, "Vzz_axis": "at 90° to its shortest bond (to Pm)", "isotope": "17O", "quadrupole_coupling_size_MHz": 1.29, "highest_NQR_line_MHz": 0.36}, "O4": {"Vzz_1e21_V_per_m2": -1.12, "asymmetry": 0.21, "Vzz_axis": "at 14° to its shortest bond (to Pm)", "isotope": "17O", "quadrupole_coupling_size_MHz": 0.696, "highest_NQR_line_MHz": 0.207}, "O5": {"Vzz_1e21_V_per_m2": -2.65, "asymmetry": 0.46, "Vzz_axis": "towards a neighbouring Pm", "isotope": "17O", "quadrupole_coupling_size_MHz": 1.64, "highest_NQR_line_MHz": 0.473}}}, "ground_state": {"method": "r²SCAN", "program": "our DFT code", "energy_above_hull_meV_per_atom": 11, "magnetic_order_without_4f_moments": "none"}, "notes_on_the_results": {"notes": ["In 10²¹ V/m², Vzz comes out as +3.79 (asymmetry 0.16) at Pm1, +12.2 (asymmetry 0.49) at Pm2 and +22.7 (asymmetry 0.79) at Pm3. That isn't given as a value, since the 4f electrons are frozen as a round shell, which leaves out their own gradient.", "By Löwdin's projections, O1's p orbital along the axis of Vzz holds 1.70 electrons, and the two across it 1.67 each on average; O3's p orbital along the axis of Vzz holds 1.66 electrons, and the two across it 1.67 each on average; O5's p orbital along the axis of Vzz holds 1.71 electrons, and the two across it 1.65 each on average. These counts move charge from anions to cations, so they compare only between sites with like neighbours, and to about 0.03 electron. In our tests an imbalance of under 0.2 electron followed the gradient poorly.", "The remaining notes are on the crystal's structure and ground state.", "The crystal lies 11 meV per atom above another structure of this formula, one from the Materials Project in space group Ia-3."]}, "run_times": {"this_property": ["Our DFT code, r²SCAN single point with electric field gradients (15 atoms, 160 k-points): 17 s on 4 vCPUs (AMD EPYC).", "Our DFT code, r²SCAN single point (15 atoms, 160 k-points): 29 s on 4 vCPUs (AMD EPYC).", "Together these used 3.1 vCPU-minutes."]}}